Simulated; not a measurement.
{"formula": "BaPd2H4", "space_group": "I4_1/a", "property": "relaxed structure and formation energy", "method": {"name": "r²SCAN", "program": "dft", "known_error": "On compounds other than oxides and halides in our tests, it missed measured formation enthalpies by 0.06 eV per atom and volumes by 1.6% on average. Its competing phases and elements may have used any of our builds. Put on one zero, their energies agreed within 0.13 meV per atom in nine of ten, but about one magnetic run in fifty ended in another state."}, "notes": ["A learned potential took the relaxation's first steps, and DFT finished it. No distortion of lower symmetry was looked for, except any that an order of spins or orbitals brings, so the crystal may be unstable against one.", "The hull is built from a list of measured and predicted phases of these elements, in the same method. Most of those were relaxed by a learned potential and then loosely by DFT, which in a few left the potential's cell as it was.", "In our tests the cohesive energies of 22 transition metals missed by 0.4 eV per atom on average, and a compound carries its elements' errors in proportion.", "The states at the Fermi level are averaged over about 0.1 eV.", "The formation energy leaves out zero-point energy, which matters with so much hydrogen.", "The formation energy is relative to bcc Ba, fcc Pd (ferromagnetic in r²SCAN, unlike the real metal; the moments lower that metal by about 10 meV per Pd atom) and H₂ molecules.", "Our list of phases has no other structure of this formula, so none was compared."], "values": {"formation_energy_eV_per_atom": -0.391, "energy_above_hull_meV_per_atom": 38, "cohesive_energy_eV_per_atom": 3.19, "band_gap_eV": 0.0, "states_at_fermi_level_per_eV_per_atom": 0.21, "unenhanced_sommerfeld_coefficient_mJ_per_K2_per_mol_of_atoms": 0.49, "density_g_per_cm3": 6.69, "volume_Å3_per_atom": 12.56, "magnetic_order": "none", "dimensions_of_bonding": 3, "is_polar": false, "nearest_neighbours_Å": {"Pd–H": 1.73, "Ba–H": 2.67}, "neighbours": {"Ba": "8 H (4 at 2.67 and 4 at 2.88 Å)", "Pd": "4 H (2 at 1.73 and 2 at 1.75 Å) [PdH₄ square, angles 85 to 95°]", "H": "2 Pd at 1.73 and 1.75 Å (130° apart) and 2 Ba at 2.67 and 2.88 Å"}, "shortest_distances_of_other_pairs_Å": {"Pd–Pd": 3.13, "Ba–Pd": 3.67, "Ba–Ba": 3.85}, "lowest_mixture_of_other_formulas": [{"formula": "BaPdH3", "space_group": "I4/mcm", "share_of_atoms": 0.714, "formation_energy_eV_per_atom": -0.557, "structure_is_from": "OQMD"}, {"formula": "PdH", "space_group": "F-43m", "share_of_atoms": 0.286, "formation_energy_eV_per_atom": -0.11, "structure_is_from": "OQMD"}], "energy_above_that_mixture_meV_per_atom": 38}, "structure": {"origin_choice": 2, "cell": {"a": 6.25, "c": 9.005}, "sites": [["Ba", "4a", 0, 0.25, 0.125], ["Pd", "8d", 0, 0, 0.5], ["H", "16f", 0.1746, 0.0241, 0.6484]], "relaxed_in": "r²SCAN", "before_relaxation": {"source": "a calculated one, made by putting other elements into a structure from the Materials Project or the Crystallography Open Database and relaxing it with the learned potential PET-OMat", "space_group": "I4_1/a", "origin_choice": 2, "cell": {"a": 6.372, "c": 8.851}, "sites": [["Ba", "4a", 0, 0.25, 0.125], ["Pd", "8d", 0, 0, 0.5], ["H", "16f", 0.1729, 0.0216, 0.6529]]}}, "notes_on_the_results": {"notes": ["Through its 8 H, Ba shares edges with 4 Ba and 4 Pd, and corners with 8 Pd. Through its 4 H, Pd shares edges with 2 Ba, and corners with 4 Ba and 4 Pd (Pd–H–Pd 130°).", "The PdH in the mixture lies 51 meV per atom below a measured form, which is in space group Fm-3m (COD 1539199).", "No moments survive from a start with parallel spins.", "It has no gap, as the valence and conduction bands overlap, by at least 0.62 eV."]}, "run_times": {"relaxation_and_ground_state": ["The learned potential PET-MAD, first guess at the structure, which DFT may not use (14 atoms): 16 s on 4 vCPUs (Intel Xeon).", "r²SCAN single point, 2 runs (14 atoms): 11 s (6×6×6 k-mesh, light settings) and 18 s (4×4×4 k-mesh, spin-polarised) on 4 vCPUs (Intel Xeon).", "r²SCAN single point, 2 runs (14 atoms): 7 s (6×6×6 k-mesh, spin-polarised, light settings) and 14 s (8×8×8 k-mesh) on 16 vCPUs (Intel Xeon).", "r²SCAN relaxation (14 atoms, 6×6×6 k-mesh, 5 steps): 7 s on 16 vCPUs (Intel Xeon).", "r²SCAN single point with band energies, 2 runs (14 atoms, 245 k-points): 11 s (bands at 168 k-points) and 22 s (bands at 555 k-points) on 16 vCPUs.", "r²SCAN single point with band energies, 2 runs (14 atoms, 245 k-points): 26 s (bands at 30 k-points) and 28 s (bands at 35 k-points) on 4 vCPUs (Intel Xeon).", "Together these used 23 vCPU-minutes."]}}